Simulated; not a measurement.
{"step": "Al(hfac)I* → AlI* + hfac*", "abbreviations": {"hfac": "hexafluoroacetylacetonate, C5HO2F6"}, "face": "θ-CuAl₂(101)", "about": "Part of a network of reactions for the thermal atomic layer deposition of CuAl2 on itself. The slab was cut from the crystal at rev-vdW-DF2's lattice (a = 6.044, c = 4.870 Å), and is 6.3 Å thick, with its lowest 42% of atoms held and Al and Cu outermost. In rev-vdW-DF2 its surface energy is 20% above that of the lowest face that was tried, (001), at chemical potentials midway between those of the film's equilibria with its two neighbouring solids. In rev-vdW-DF2's tests of this slab with Cl, CO and an adatom, a finer k-mesh than the energies' moved an energy of adsorption by up to 0.03 eV (2.5%), a wider cell (where the site was the same) by 0.01 eV (1.1%), and more held layers by 0.11 eV (10.4%), where the percentages are of those energies' mean size. By rev-vdW-DF2's static energies this ending would take up more Al even at the film's Al-poor limit, so a lone fragment here binds to a face that would probably be partly covered. The film is taken to be this form of the crystal, though it may grow in another, or be amorphous.", "method": "Plane-wave PAW DFT in our DFT code. rev-vdW-DF2 made the structures and vibrations, from starts that learned potentials proposed, and r²SCAN+rVV10, optB88-vdW and RPBE are single points on those structures. optB88-vdW is close kin to rev-vdW-DF2, so their agreement shows little, and RPBE has no dispersion, so it binds large fragments too weakly. A star marks what is adsorbed. Each fragment is alone in its cell on a clean face, where a film that grows is crowded and rough. Energies are electronic, with no zero-point energy unless they say so. The slab is Al64Cu32, with its lowest 40 atoms held, in a cell of 1.88 nm² by 25 Å, with a dipole correction. Its k-mesh is 2×2 shifted for structures and 2×2 shifted for energies, which are extrapolated from a Gaussian smearing of 0.2 eV. Each energy had a search for lower electronic states. rev-vdW-DF2's also tested for a magnet, and the other methods have spin only where it found one. Wavenumbers are with the slab held still, so by the reduced mass the stretch of a bond to one of its atoms is too low, by up to about half where that atom is much the lighter. Reactants and products are each at their lowest found, and apart, from runs that aren't among those timed here. Atoms count as bonded within 1.22 times the sum of their covalent radii plus 0.1 Å, and hollows of different stacking aren't told apart.", "search": "The learned potential PET-MAD began 32 scans, and refined the lowest, which it also tried at 24 other places. Another learned potential climbed from 32 copies of the lowest tops. DFT tried 3 of the lowest paths, and a lower one may exist. Moves between sites and conformers are taken to be faster than the step. One calculator jumped between all these structures, which is the likely cause of any warning on its trajectory's energy.", "known_errors": ["Against 15 barriers of small molecules on Ru, Rh, Ir and NiAl, derived from measurements (three are those of functionals that match molecular beams, one of them RPBE), the mean absolute error was 0.41 eV (46% of the mean size) in rev-vdW-DF2, 0.50 (55%) in r²SCAN+rVV10, 0.35 (39%) in optB88-vdW and 0.16 (18%) in RPBE. On average rev-vdW-DF2 put the 7 from the gas 0.56 eV (77%) too low, the 5 splittings on the surface 0.29 eV (31%) too low and the 3 recombinations 0.28 eV (22%) too high. In rev-vdW-DF2, 29 differences between them of over 0.2 eV (0.87 on average) were 58% off, and 86% had the right sign. So rev-vdW-DF2 missed our pass mark (0.2 eV and 25%, with differences under 50% off and 85% right in sign). RPBE met it. Trends between faces are barely tested. No measured case had a halogen, a precursor or a large ligand, or was on Mo or a silicide.", "In all 26 whole reactions that were checked against tabulated enthalpies (of metal halides, carbonyls and RuO₄), all four methods put the way from the gaseous precursor to the film too far uphill, by a mean 1.6 to 1.9 eV a molecule (47% to 57% of the mean size). Their spread doesn't show this error, and how it's shared among the steps is unknown.", "A random 162 steps were searched again on PET-MAD alone, about three times as hard and from another seed. In rev-vdW-DF2 its top was over 0.1 eV lower (about 14% of a typical barrier) in 24, and that much higher in 11. Only 10 of the lower ones were converged saddles that lead to the products, and those were at most 0.5 eV lower.", "As a test of the program alone, VASP made r²SCAN+rVV10 single points on the same structures for 1099 steps of smaller fragments without spin. Its barriers differed from our DFT code's by a mean 0.004 eV (0.6% of their mean size), and by at most 0.03."], "outcome": "The top is a saddle that was converged on DFT's forces, with a negative curvature along its mode. DFT relaxations from its two sides gave the structures before and after it. Those could stop at 0.05 eV/Å, so either may be a shelf and no true minimum.", "top_above_the_reactants_eV": {"rev-vdW-DF2": 1.39, "r²SCAN+rVV10": 1.45, "optB88-vdW": 1.47, "RPBE": 1.27, "range": "0.20 eV, 14% of their mean size (0.08 eV without RPBE)"}, "reaction_energy_eV": {"rev-vdW-DF2": 0.78, "r²SCAN+rVV10": 0.74, "optB88-vdW": 0.9, "RPBE": 0.95, "range": "0.21 eV, 25% of their mean size (0.16 eV without RPBE)", "signs": "agree"}, "rates": {"about": "By transition-state theory, at kT/h over the highest in free energy of the top and the two sides, with no tunnelling, diffusion or count of equivalent paths. Where two fragments meet, a constant is per site, and is to be multiplied by both coverages. The adsorbate's atoms vibrate harmonically on a rigid slab, with imaginary modes and those under 50 cm⁻¹ raised to that, which understates the entropy of what is loosely bound.", "°C": [200, 300, 400], "forward": {"rev-vdW-DF2_zero_point_change_to_the_top_eV": -0.05, "rev-vdW-DF2_prefactor_over_the_top_at_300_°C_per_s": "2.3e+13", "log10_rate_constant_per_s": {"rev-vdW-DF2": [-1.0, 1.5, 3.3], "r²SCAN+rVV10": [-1.6, 1.1, 2.9], "optB88-vdW": [-1.8, 0.9, 2.8], "RPBE": [0.3, 2.7, 4.3], "range": [2.1, 1.8, 1.5], "range_without_RPBE": [0.8, 0.6, 0.5]}}, "backward": {"rev-vdW-DF2_zero_point_change_to_the_top_eV": -0.01, "rev-vdW-DF2_prefactor_over_the_top_at_300_°C_per_s": "1.7e+13", "log10_rate_constant_per_s": {"rev-vdW-DF2": [6.7, 7.9, 8.7], "r²SCAN+rVV10": [5.8, 7.1, 8.1], "optB88-vdW": [7.2, 8.3, 9.0], "RPBE": [9.9, 10.5, 11.0], "range": [4.1, 3.4, 2.9], "range_without_RPBE": [1.4, 1.2, 0.9]}}}, "in_rev-vdW-DF2": {"apart": {"Al(hfac)I*": "Al to 2 Al and 1 Cu; O to 1 Al (×2); C to 1 Al", "AlI*": "Al to 5 Al and 1 Cu", "hfac*": "O to 1 Al; C to 1 Cu; C to 1 Al; O to 2 Al; F to 1 Al"}, "along_the_path": {"before": {"eV_against_the_top_on_the_structures_mesh": -1.24, "parting_Al1–O8_Å": 1.87, "bonded": "Al to 3 Al and 1 Cu; O to 1 Al (×2); C to 1 Cu"}, "top": {"eV_against_the_top_on_the_structures_mesh": 0.0, "parting_Al1–O8_Å": 3.0, "bonded": "Al to 2 Al and 1 Cu; O to 1 Al (×2); C to 1 Cu"}, "after": {"eV_against_the_top_on_the_structures_mesh": -0.29, "parting_Al1–O8_Å": 5.06, "bonded": "Al to 5 Al and 1 Cu; O to 1 Al (×2); C to 1 Cu"}}, "at_the_top": {"bonds_to_the_slab_Å": {"Al1–Cu(s)": [2.52], "Al1–Al(s)": [2.61, 2.84], "O3–Al(s)": [1.75], "C4–Cu(s)": [2.09], "O8–Al(s)": [1.76]}, "own_bonds_Å": {"Al1–I2": 2.49, "O3–C4": 1.4, "C4–C5": 1.47, "C5–C7": 1.36, "C7–O8": 1.34, "C7–C9": 1.51, "C9–F10": 1.38, "C9–F11": 1.36, "C9–F12": 1.35, "C4–C13": 1.52, "C13–F14": 1.37, "C13–F15": 1.36, "C13–F16": 1.36}, "bader_charge_e": -1.75, "bader_charges_e": {"Al1": 0.99, "I2": -0.66, "O3": -1.29, "C4": 0.4, "C5": -0.02, "C7": 0.58, "O8": -1.37, "C9": 1.7, "F10": -0.65, "F11": -0.62, "F12": -0.64, "C13": 1.68, "F14": -0.66, "F15": -0.65, "F16": -0.62}, "work_function_eV": {"clean": 4.58, "with_it": 5.15}, "d_band_centre_of_the_bonded_atoms_when_clean_eV": -3.3, "largest_move_of_a_slab_atom_Å": 0.83, "wavenumbers_cm-1": "37i 19 22 30 39 51 56 65 67 82 84 121 133 148 205 224 248 291 309 340 369 393 398 463 471 495 517 549 602 619 639 663 707 773 844 866 958 1011 1029 1064 1071 1103 1157 1180 1231 1342 1582 3088", "structure_Å": "Al1 0.00 0.00 1.32; I2 0.49 0.26 3.74; O3 2.92 -2.08 1.54; C4 3.12 -3.46 1.74; C5 2.01 -4.21 2.32; H6 2.30 -5.09 2.90; C7 0.67 -3.98 2.23; O8 0.07 -2.99 1.55; C9 -0.30 -4.80 3.07; F10 -1.45 -5.08 2.36; F11 -0.70 -4.12 4.17; F12 0.21 -5.98 3.48; C13 4.37 -3.65 2.59; F14 5.46 -3.02 2.03; F15 4.71 -4.96 2.74; F16 4.24 -3.12 3.83; Al(s) 0.77 -0.68 -1.08; Cu(s) -1.78 -0.78 -0.29; Al(s) -1.82 1.71 -0.03; Al(s) 3.41 -1.40 0.00; Cu(s) 3.31 -4.24 -0.19; Al(s) -0.72 -2.94 -0.03"}}, "notes": ["Whatever has over nine atoms other than H is in a wider cell than the rest. Each energy is taken against its own cell's clean slab."], "notes_on_the_results": {"doubts": ["hfac* moves an atom of the slab by 0.81 Å, so it doesn't simply lie on the face as that was cut.", "The top moves an atom of the slab by 0.83 Å, so it doesn't simply lie on the face as that was cut."]}, "run_times": ["a search for a fragment's poses with the learned potential PET-MAD (112 atoms): 1,507 s on 16 vCPUs (Intel Xeon).", "a search for a step's saddles with the learned potential PET-MAD (112 atoms): 1,422 s on 16 vCPUs (Intel Xeon).", "rev-vdW-DF2 search for a saddle and its ends in our DFT code, with the learned potential PET-MAD choosing the steps, 2 runs (112 atoms): 727 to 4,878 s each on 16 vCPUs (AMD EPYC, Intel Xeon).", "rev-vdW-DF2 relaxation of a slab in our DFT code (96 atoms): 142 s on 16 vCPUs (Intel Xeon).", "rev-vdW-DF2 single point on a slab in our DFT code, with a search for lower electronic states, 3 runs (96 to 112 atoms): 40 to 200 s each on 16 vCPUs (AMD EPYC, Intel Xeon).", "r²SCAN+rVV10 single point on a slab in our DFT code, with a search for lower electronic states, 2 runs (96 to 112 atoms): 136 to 139 s each on 16 vCPUs (AMD EPYC, Intel Xeon).", "optB88-vdW single point on a slab in our DFT code, with a search for lower electronic states, 2 runs (96 to 112 atoms): 31 to 39 s each on 16 vCPUs (AMD EPYC).", "RPBE single point on a slab in our DFT code, with a search for lower electronic states, 2 runs (96 to 112 atoms): 27 to 45 s each on 16 vCPUs (AMD EPYC).", "searches for saddles and their ends with a learned potential, and not DFT (112 atoms): 36 s on one shared H100.", "rev-vdW-DF2 force constants of an adsorbate by finite differences in our DFT code, 3 runs (112 atoms): 822 to 1,655 s each on 16 vCPUs (AMD EPYC, Intel Xeon)."]}